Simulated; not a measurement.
{"formula": "Tl3La2BiS6", "space_group": "C2/m", "property": "band gap", "method": {"name": "HSE06, without phonons or spin–orbit coupling, but for the values that name the coupling", "program": "dft", "known_error": "In our tests on 56 compounds of Tl, Pb or Bi, HSE06 without spin–orbit coupling missed the measured gap by 0.5 eV on average, and was usually too wide."}, "notes": ["The change that spin–orbit coupling makes to the gap is from HSE06 made self-consistent with it.", "In our tests on 16 gaps under 4 eV, HSE06 with the coupling was 0.2 eV narrower than measured on average, and it can be 1 eV narrower in an ionic crystal.", "Coordinates of k are in the reciprocal axes of the conventional cell."], "structure": {"cell": {"a": 7.276, "b": 12.6, "c": 7.751, "beta": 108.23}, "sites": [["Tl", "2a", 0, 0, 0], ["Tl", "4g", 0, 0.3322, 0], ["La", "4h", 0, 0.1666, 0.5], ["Bi", "2d", 0, 0.5, 0.5], ["S", "4i", 0.2421, 0, 0.7118], ["S", "8j", 0.2338, 0.3358, 0.7087]], "relaxed_in": "r²SCAN+rVV10", "starting_structure": "a calculated one from the Alexandria database"}, "values": {"band_gap_eV": 1.85, "gap_type": "indirect", "valence_top_at": "zone-boundary point k = (0, 0, 0.5)", "conduction_bottom_at": "zone-boundary point k = (0, 1, 0)", "least_direct_gap_eV": 2.45, "least_direct_gap_at": "zone-boundary point k = (0, 1, 0)", "band_gap_with_spin_orbit_eV": 1.44, "least_direct_gap_with_spin_orbit_eV": 2.02}, "ground_state": {"method": "r²SCAN+rVV10", "program": "dft", "energy_above_hull_meV_per_atom": 12, "band_gap_eV": 1.51, "band_gap_with_spin_orbit_eV": 1.13, "magnetic_order": "none"}, "run_times": {"this_property": ["HSE06 single point with band energies, 2 runs (12 atoms): 14 s (18 k-points, bands at 1 k-point) and 24 s (30 k-points, bands at 4 k-points) on 16 vCPUs (Intel Xeon).", "HSE06+SOC single point with band energies (12 atoms, 18 k-points, bands at 1 k-point): 1.8 min on 16 vCPUs (Intel Xeon).", "Together these used 39 vCPU-minutes."]}}